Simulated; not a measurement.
{"formula": "Cr12P7", "space_group": "P-6", "property": "orbital make-up of the electronic states", "method": {"name": "r²SCAN, with Löwdin's projections of the states", "program": "our DFT code", "known_error": "In our tests on 61 crystals, our DFT code and VASP agreed within 0.05 eV on a centre and 1 point on a share nine times in ten, but another choice of orbitals often changes a share by 10 to 60% of itself, and typically moves a centre by 0.1 eV, or by 0.3 for an early metal's d and 0.7 for a metal's p."}, "notes": ["Our DFT code projects the states on free atoms' orbitals, made orthogonal by Löwdin's method, and our own script averages over energy, so counts and shares are approximate.", "A shell's centre is the mean energy of the middle 80% of its filled states, over all its element's atoms, and its marks are the means around their 10% and 90% points. Its count includes its share of the bonds, so a formally empty shell has one too.", "Energies are from the Fermi level, and states are counted down to −17 eV. A shell may have gaps between its marks, so its centre is a mean and needn't be a level. Weight in a distant band can pull a mark far out, and the centre too.", "Densities of states are of both spins, and are converged to about 5%, except beside narrow peaks and in dips. Those at the Fermi level are averaged over about 0.1 eV, so beside a steep edge they take in its tail.", "The rest of the states lies in shells that aren't named, such as most elements' outer s, or in no orbital, as between the atoms. Most metals' empty p shells aren't projected on, so their neighbours' counts and shares take in part of that weight.", "The remaining notes are on the crystal's structure and ground state.", "r²SCAN puts the magnetic metals Cr, Fe and Co too low in energy beside many of their compounds, so one that has been made can seem unstable, most of all where that element is among its competing phases.", "A non-collinear magnetic order, of which none was calculated, may be lower.", "r²SCAN can give a metal moments that are too large, or that the real one lacks, and can choose the wrong order.", "r²SCAN's large moments on Cr made several metals' volumes over 5% too large in our tests."], "caution": "The crystal's structure or ground state is in some doubt; see the notes after the results.", "structure": {"cell": {"a": 8.963, "c": 3.476}, "sites": [["Cr", "3j", 0.017, 0.2695, 0], ["Cr", "3j", 0.1382, 0.628, 0], ["Cr", "3k", 0.2081, 0.1983, 0.5], ["Cr", "3k", 0.5196, 0.1419, 0.5], ["P", "1a", 0, 0, 0], ["P", "3j", 0.4381, 0.2821, 0], ["P", "3k", 0.1629, 0.4531, 0.5]], "relaxed_in": "r²SCAN", "starting_structure": "a calculated one from the Materials Project"}, "values": {"filled_shells": {"Cr 3d": {"electrons_per_atom": 5.2, "centre_eV": -2.29, "lower_mark_eV": -5.6, "upper_mark_eV": -0.6}, "P 3p": {"electrons_per_atom": 3.7, "centre_eV": -4.81, "lower_mark_eV": -6.8, "upper_mark_eV": -2.1}}, "states_at_the_fermi_level_per_eV_per_atom": 0.45, "mean_states_per_eV_per_atom_in_ranges_from_the_fermi_level": {"−1.5 to 0 eV": 0.88, "−0.3 to 0 eV": 0.6, "0 to 0.3 eV": 0.54, "0 to 1.5 eV": 0.7}, "shares_at_the_fermi_level_percent": {"Cr 3d": 84, "P 3p": 9, "the rest": 7}, "states_at_the_fermi_level_per_eV_per_atom_of_its_element": {"Cr 3d": 0.6, "P 3p": 0.11}}, "ground_state": {"method": "r²SCAN", "program": "our DFT code", "energy_above_hull_meV_per_atom": 31, "magnetic_order": "ferrimagnetic", "kind_of_order_is_decided_in_this_method": false}, "notes_on_the_results": {"notes": ["Within 1.5 eV of the Fermi level the density of states, per eV and atom and averaged over about 0.1 eV, is highest (1.14) at −1.20 eV. It stays above half of that from −2.88 to −0.12 eV, which reaches beyond those 1.5 eV. Within 1.5 eV of the Fermi level it is lowest (0.45) at the Fermi level.", "The remaining notes are on the crystal's structure and ground state.", "The magnetic order is undecided, since the lowest states are too close to rank with confidence.", "In its magnetic order, a distortion strains the crystal by up to 0.2% and shifts atoms by up to 0.08 Å, which is averaged out in the structure that is given."]}, "run_times": {"this_property": ["Our DFT code, r²SCAN single point with density of states (19 atoms, 250 k-points, 1,539-point k-mesh for the density of states, spin-polarised): 6.8 min on 16 vCPUs (AMD EPYC)."]}}